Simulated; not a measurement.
{"formula": "In7Bi", "space_group": "I4/mmm", "property": "optical response and colour of a metal", "method": {"name": "r²SCAN", "program": "dft", "known_error": "In our tests on 21 metals, its reflectance near 633 nm missed the measured one by 4 percentage points in the median, but by 19 to 28 in copper, TiN and AuAl₂, and in an earlier test by 38 in VN."}, "notes": ["The spectrum is that of independent particles, without local fields or spin–orbit coupling. The free electrons' damping isn't calculated, but taken as 0.1 eV. The transitions between bands are smeared by 0.1 eV, and their lifetimes, which would smooth peaks and dips, are left out.", "A reflectance is a flat surface's at normal incidence, and the colour is that of its mirror reflection in daylight. They and ε are means over polarisations. The film is free-standing and has that mean ε, and the sunlight is AM1.5G. The sphere is far smaller than the wavelength, and a value for a range is a mean over photon energy.", "The lowest plasmon is taken as the first energy at which ε₁ rises through zero with an ε₂ under 2, or under 5 if that zero is sharp. The strongest peak of energy loss can lie far higher. Over 8 eV ε₁ often grazes zero, so the plasmon can be many eV wide, and another zero could have counted. Its energy hasn't been tested against measurement."], "caution": "The crystal's structure or ground state is in some doubt; see the notes after the results.", "values": {"unscreened_plasma_energy_of_free_electrons_eV": 7.81, "least_unscreened_plasma_energy_over_polarisations_eV": 7.1, "polarisation_of_plasmon_and_onset": "across c", "lowest_plasmon_eV": 11.16, "interband_onset_eV": null, "reflectance_percent": {"450 nm": 86, "550 nm": 86, "633 nm": 87, "650 nm": 86}, "permittivity_at_633_nm": {"ε1": -39, "ε2": 20}, "interband_ε2": {"0.5 eV": 214, "0.75 eV": 107, "1 eV": 62, "1.25 eV": 43, "1.5 eV": 34, "2 eV": 18, "3 eV": 6.5, "5 eV": 1.4}, "plasmonic_quality_−ε1/ε2_at_633_nm": 1.9, "colour_CIELAB": {"L*": 94, "a*": 0, "b*": 0, "C*": 0}, "sunlight_absorbed_by_an_opaque_piece_percent": 13, "daylight_through_a_10_nm_film_percent": 14, "width_of_hyperbolic_range_eV": 0.0, "absorption_of_a_small_sphere_in_water_um2_per_um3": {"400 to 700 nm": 5.1, "700 to 1350 nm": 1.3}, "mean_interband_ε2_from_800_to_2500_nm": 80}, "structure": {"cell": {"a": 4.54, "c": 21.232}, "sites": [["In", "2a", 0, 0, 0], ["In", "4e", 0, 0, 0.2495], ["In", "8g", 0, 0.5, 0.1276], ["Bi", "2b", 0, 0, 0.5]], "relaxed_in": "r²SCAN", "starting_structure": "a calculated one from the Alexandria database"}, "ground_state": {"method": "r²SCAN", "program": "dft", "energy_above_hull_meV_per_atom": 65, "magnetic_order": "none"}, "notes_on_the_results": {"notes": ["The free electrons' plasma energy is 7.81 eV (8.1 across c and 7.1 along c). The plasmon is given for light polarised across c, where the crystal conducts best. With the transitions between bands, the lowest plasmon lies at 11.16 eV, where that polarisation's ε₁ rises through zero and ε₂, with the free electrons' part, is 0.14.", "For light polarised across c, the ε₂ of the transitions between bands is already over 1 at 0.3 eV, the lowest energy that is looked at, so no onset is given. A clear window, in which it stays under 1 just above the plasmon, is looked for only where the plasmon lies under 5 eV.", "The absorption of a small sphere of it in water has no strong, clear peak between 0.5 and 5 eV, but rises to 82 μm² per μm³ by 5 eV. The sphere's plasmon needs ε₁ near −3.5 and a small ε₂.", "The remaining notes are on the crystal's structure and ground state.", "Started from a learned potential's guess instead, DFT relaxes the crystal into another form, with space group I4/mmm and 27.30 Å³ per atom, which is 9 meV per atom lower, and which the energy above the hull doesn't count."]}, "run_times": {"this_property": ["r²SCAN single point with independent-particle optics (8 atoms, 256 k-points, 128-point k-mesh for the optics, 117 bands, k·p interpolation between the k-points): 1.8 min on 4 vCPUs (AMD EPYC)."]}}